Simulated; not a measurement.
{"series": "N2* → 2 N* on Ru(10-15)", "what_changes": "the layer that covers the face", "about": "These values are gathered from the members' own records, and the series may have further members that aren't given here. A pair of members is compared in the methods that have both. The methods disagree on it if two put it in opposite orders, each by more than any stated margin, and it's otherwise too close to tell if one is within that margin. Signs are counted likewise. A percentage is null where the mean size is within the margin. Agreement between methods doesn't show that they're right.", "quantities": [{"quantity": "the top above the free molecule, in eV", "methods_and_checks": ["Plane-wave PAW DFT. rev-vdW-DF2 made the structures and vibrations, from starts that learned potentials proposed, and r²SCAN+rVV10, optB88-vdW and RPBE are single points on those structures. optB88-vdW is close kin to rev-vdW-DF2, so their agreement shows little. RPBE has no dispersion, so it binds large fragments too weakly, to the slab and to each other. A star marks what is adsorbed. Energies are electronic, with no zero-point energy unless they say so. PET-MAD ran with D3 dispersion. A covered cell keeps its whole layer, and no barrier to getting through that is counted. Against 15 barriers of small molecules on Ru, Rh, Ir and NiAl, derived from measurements (three are those of functionals that match molecular beams, one of them RPBE), the mean absolute error was 0.41 eV (46% of the mean size) in rev-vdW-DF2, 0.50 (55%) in r²SCAN+rVV10, 0.35 (39%) in optB88-vdW and 0.16 (18%) in RPBE. On average rev-vdW-DF2 put the 7 from the gas 0.56 eV (77%) too low, the 5 splittings on the surface 0.29 eV (31%) too low and the 3 recombinations 0.28 eV (22%) too high. In rev-vdW-DF2, 29 differences between them of over 0.2 eV (0.87 on average) were 58% off, and 86% had the right sign. So rev-vdW-DF2 missed our pass mark (0.2 eV and 25%, with differences under 50% off and 85% right in sign). RPBE met it. Trends between faces are barely tested. No measured case had a halogen, a precursor or a large ligand, or was on Mo or a silicide. That check is of clean faces. Among spectators only two values were checked, water's binding among O on Ru and CO's barrier to burning among O on Rh (with 0.44 of a layer, against the measured 0.5), and the mean absolute error was 0.18 eV (20% of the mean size) in rev-vdW-DF2, 0.33 (37%) in r²SCAN+rVV10, 0.18 (21%) in optB88-vdW and 0.27 (30%) in RPBE. These are too few for a pass."], "members": [{"member": "none", "rev-vdW-DF2": -0.48, "r²SCAN+rVV10": -0.59, "optB88-vdW": -0.34, "RPBE": 0.43}, {"member": "NH*, 12 in the cell, or 8.9 a nm²", "note": "Its own record lists doubts.", "rev-vdW-DF2": 0.78, "r²SCAN+rVV10": 0.72, "optB88-vdW": 0.95, "RPBE": 1.98}], "agreement": {"margin": 0.05, "all methods but RPBE": {"on_each_member's_sign": {"agree": 2, "disagree": 0}, "on_each_pair's_order": {"agree": 1, "disagree": 0}}, "all methods": {"on_each_member's_sign": {"agree": 1, "disagree": 1}, "on_each_pair's_order": {"agree": 1, "disagree": 0}}, "r²SCAN+rVV10 against rev-vdW-DF2": {"on_each_member's_sign": {"agree": 2, "disagree": 0}, "on_each_pair's_order": {"agree": 1, "disagree": 0}, "mean_difference": -0.085, "mean_absolute_difference_as_percent_of_the_mean_size": 13.5, "mean_absolute_difference_in_changes_between_members_as_percent_of_their_mean_size": 4.0}, "optB88-vdW against rev-vdW-DF2": {"on_each_member's_sign": {"agree": 2, "disagree": 0}, "on_each_pair's_order": {"agree": 1, "disagree": 0}, "mean_difference": 0.155, "mean_absolute_difference_as_percent_of_the_mean_size": 24.6, "mean_absolute_difference_in_changes_between_members_as_percent_of_their_mean_size": 2.4}, "RPBE against rev-vdW-DF2": {"on_each_member's_sign": {"agree": 1, "disagree": 1}, "on_each_pair's_order": {"agree": 1, "disagree": 0}, "mean_difference": 1.05, "mean_absolute_difference_as_percent_of_the_mean_size": 167.5, "mean_absolute_difference_in_changes_between_members_as_percent_of_their_mean_size": 23.0}}}]}